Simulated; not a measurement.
{"formula": "LaOCl", "space_group": "P4/nmm", "property": "large polarons", "method": {"name": "r²SCAN, by Fröhlich's model and Feynman's solution of it, from the band masses, the Born charges and the vibrations at Γ", "program": "dft", "known_error": "In our tests on six simple semiconductors and halides, the electrons' coupling lay within 20% of the value that follows from measurements in five (listed by Devreese, arXiv:cond-mat/0004497) and was half of it in CuCl (whose measured phonon we took from memory), and holes, edges of d or f bands and compounds of Pb, Bi or Po weren't tested."}, "notes": ["Masses are in electron masses, at the polar phonons' energy from each band edge, and α is the Fröhlich coupling. The model leaves out short-range forces, which can trap a carrier whatever its α.", "Here k is in the reciprocal vectors of the cell that is given.", "The remaining notes are on the crystal's structure and ground state.", "The gap in r²SCAN is typically 20 to 30% too narrow, by our tests."], "structure": {"origin_choice": 2, "cell": {"a": 4.119, "c": 6.947}, "sites": [["La", "2c", 0.25, 0.25, 0.1744], ["O", "2a", 0.75, 0.25, 0], ["Cl", "2c", 0.25, 0.25, 0.6317]], "relaxed_in": "r²SCAN", "starting_structure": "a measured one from the Crystallography Open Database"}, "values": {"electron_frohlich_coupling": 2.86, "electron_polaron_binding_meV": 137, "electron_polaron_mass_m_e": 1.5, "hole_frohlich_coupling": null, "hole_polaron_binding_meV": null, "hole_polaron_mass_m_e": null, "mean_longitudinal_polar_phonon_meV": 46}, "ground_state": {"method": "r²SCAN", "program": "dft", "energy_above_hull_meV_per_atom": 0, "magnetic_order": "none"}, "notes_on_the_results": {"notes": ["ε∞ is 4.04 and ε₀ is 15.2, and 1/ε∞ − 1/ε₀, as a mean over directions, is 0.181. The longitudinal polar modes that screen most lie between 21 and 65 meV. One mean stands for them only roughly.", "Electrons, at Γ: the conductivity mass is 0.80, and α uses ⟨√m⟩² = 0.81. Summed over the polar modes, α is 2.86, and with a mean phonon of 46 meV the length √(ħ/2mω) is 10.1 Å. The polaron is bound by 137 meV, and its mass is 1.5.", "Holes, at a point near k = (0.24, 0, 0.5): the conductivity mass is 1.7, and α uses ⟨√m⟩² = 1.8. Summed over the polar modes, α is 4.25, and with a mean phonon of 46 meV the length √(ħ/2mω) is 6.8 Å. The polaron is bound by 209 meV, and its mass is 5.2. None of these numbers for the holes counts as a value, since in r²SCAN another valley at Γ, or a flat stretch of the band, lies within 0.05 eV of their edge, and the model leaves that out."]}, "run_times": {"this_property": ["r²SCAN DFPT Γ-point phonons, permittivity and Born charges with their ground state (6 atoms, 72 k-points, further k-points of its own for the field's response): 35 s on 4 vCPUs (Intel Xeon).", "r²SCAN single point with band energies, 4 runs (6 atoms, 72 k-points): from 5 s (bands at 10 k-points) to 13 s (bands at 99 k-points) on 4 vCPUs (Intel Xeon), summing to 31 s.", "r²SCAN single point with band energies (6 atoms, 72 k-points, bands at 1 k-point): 7 s on 4 vCPUs (Intel Xeon).", "Together these used 4.9 vCPU-minutes."]}}